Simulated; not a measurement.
{"formula": "Ba2Zn3Ga", "space_group": "Cm", "property": "electric field gradients and quadrupole couplings", "method": {"name": "r²SCAN", "program": "dft", "known_error": "In our tests on 74 crystals, 83 quadrupole couplings of various elements lay typically 10% from the measured ones, and within 25% four times in five, though small ones can be far off."}, "notes": ["The gradients are for atoms at rest. Vzz is the tensor's principal value of largest size. A coupling is the size of eQVzz/h, for the isotope's tabulated quadrupole moment Q (Stone, IAEA, INDC(NDS)-0833, 2021). A site's number counts its element's sites in the structure's order."], "caution": "Some of these results are doubtful; see the notes after them.", "values": {"sites": {"Ba1": {"Vzz_1e21_V_per_m2": -6.49, "asymmetry": 0.23, "isotope": "137Ba", "quadrupole_coupling_size_MHz": 37.0, "highest_NQR_line_MHz": 18.7}, "Ba2": {"Vzz_1e21_V_per_m2": 3.89, "asymmetry": 0.83, "isotope": "137Ba", "quadrupole_coupling_size_MHz": 22.2, "highest_NQR_line_MHz": 12.3}, "Zn1": {"Vzz_1e21_V_per_m2": -5.07, "asymmetry": 0.57, "isotope": "67Zn", "quadrupole_coupling_size_MHz": 15.0, "highest_NQR_line_MHz": 4.25}, "Zn2": {"Vzz_1e21_V_per_m2": -3.06, "asymmetry": 0.51, "isotope": "67Zn", "quadrupole_coupling_size_MHz": 9.04, "highest_NQR_line_MHz": 2.59}, "Zn3": {"Vzz_1e21_V_per_m2": 4.17, "asymmetry": 0.78, "isotope": "67Zn", "quadrupole_coupling_size_MHz": 12.3, "highest_NQR_line_MHz": 3.38}, "Ga": {"Vzz_1e21_V_per_m2": 5.08, "asymmetry": 0.46, "Vzz_axis": "at 65° to its shortest bond (to Zn)", "isotope": "69Ga", "quadrupole_coupling_size_MHz": 21.0, "highest_NQR_line_MHz": 10.9}}}, "structure": {"cell": {"a": 12.418, "b": 4.44, "c": 7.748, "beta": 127.73}, "sites": [["Ba", "2a", 0, 0, 0], ["Ba", "2a", 0.1132, 0, 0.6119], ["Zn", "2a", 0.358, 0, 0.1941], ["Zn", "2a", 0.3654, 0, 0.5351], ["Zn", "2a", 0.7504, 0, 0.4053], ["Ga", "2a", 0.7433, 0, 0.0679]], "relaxed_in": "r²SCAN", "starting_structure": "a calculated one from the Alexandria database"}, "ground_state": {"method": "r²SCAN", "program": "dft", "energy_above_hull_meV_per_atom": 22, "magnetic_order": "none"}, "notes_on_the_results": {"notes": ["By Löwdin's projections, Ga's p orbital along the axis of Vzz holds 0.92 electrons, and the two across it 1.02 each on average. These counts move charge from anions to cations, so they compare only between sites with like neighbours, and to about 0.03 electron. In our tests an imbalance of under 0.2 electron followed the gradient poorly.", "At Ba1, Ba2, Zn1, Zn2 and Zn3, a coarser mesh of k-points may change the gradient by up to a quarter, or by 0.04 × 10²¹ V/m² where it is small.", "Where the asymmetry is near 1, Vzz's sign and axis say little."]}, "run_times": {"this_property": ["r²SCAN single point with electric field gradients, 2 runs (6 atoms): 27 s (1,176 k-points) and 42 s (2,400 k-points) on 16 vCPUs (AMD EPYC).", "r²SCAN single point (6 atoms, 540 k-points): 55 s on 4 vCPUs (AMD EPYC).", "Together these used 22 vCPU-minutes."]}}